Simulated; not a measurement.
{"formula": "FrRbTe5", "space_group": "Cm", "property": "spin–orbit splittings at the band edges", "method": {"name": "r²SCAN with spin–orbit coupling", "program": "dft", "known_error": "In our tests on 11 semiconductors with no atom heavier than tellurium, r²SCAN's split-off energies were typically 5% under the measured ones (in Carrier and Wei, arXiv:cond-mat/0403409), while its gaps are usually too narrow, and its spin splittings have had only one test against measurement (Sakano et al., arXiv:1205.3005)."}, "notes": ["The bands, and so the gap, were made self-consistent with spin–orbit coupling, with no atom moved.", "Coordinates of k are in the reciprocal axes of the conventional cell.", "The remaining notes are on the crystal's structure and ground state.", "Nearly all the compounds of Fr from which the hull is built are copies of like elements' compounds, so a missing competing phase is likelier than usual.", "Without spin–orbit coupling, a narrow gap in r²SCAN+rVV10 of a compound of Sb, Te, Hg or Tl can be too wide as well as too narrow."], "values": {"r²SCAN_gap_without_the_coupling_eV": 0.65, "r²SCAN_gap_with_the_coupling_eV": 0.56, "valence_top_at": "near k = (0.01, 0.01, 0)", "conduction_bottom_at": "near k = (1, 0.33, −0.5)", "valence_spin_splitting_meV": 1, "valence_spin_splitting_coefficient_α_eV_Å": 0.08, "conduction_spin_splitting_meV": 37}, "structure": {"cell": {"a": 12.064, "b": 9.336, "c": 5.774, "beta": 117.94}, "sites": [["Fr", "2a", 0, 0, 0], ["Rb", "2a", 0.36, 0, 0.718], ["Te", "2a", 0.6794, 0, 0.3612], ["Te", "4b", 0.0899, 0.2693, 0.6036], ["Te", "4b", 0.2745, 0.2637, 0.1271]], "relaxed_in": "r²SCAN+rVV10", "starting_structure": "a guess, made by putting other elements into another crystal's structure, with its cell estimated from like compounds, by learned potentials and a fit to DFT's volumes"}, "ground_state": {"method": "r²SCAN+rVV10", "program": "dft", "energy_above_hull_meV_per_atom": 8, "magnetic_order": "none"}, "notes_on_the_results": {"notes": ["Without the coupling, neither edge is a threefold level that lies clear of the other bands, so no split-off energy is given.", "Spins at the valence edge: the band's two branches lie within 1 meV of each other. Near Γ they part by 2αk, with a linear coefficient α of 0.08 eV Å along [0 1 0], under 0.05 roughly along [1 0 −2], and next to nothing at right angles to both. The spins mix Rashba's pattern with Dresselhaus's. Their component along any one axis makes up at most 88% of their squared length, with each direction of k weighted by its splitting squared. Rashba's pattern makes up 72% of the spins' squared length, with the same weights.", "Spins at the conduction edge: the band's two branches lie 37 meV apart, with their spins along [3 0 2]. The edge is a valley away from the k-points at which time reversal makes them meet, so it has no linear coefficient. Of such points the band comes nearest to the edge at the zone-boundary point k = (1, 0, −0.5), 36 meV higher, near which its branches part by 2αk, with α of 0.15 eV Å along [0 1 0], 0.11 roughly along [2 0 3], and next to nothing at right angles to both."]}, "run_times": {"this_property": ["r²SCAN single point, 2 runs (7 atoms): 13 s (32 k-points) and 38 s (147 k-points) on 4 vCPUs (Intel Xeon).", "r²SCAN single point with band energies (7 atoms, 105 k-points, bands at 171 k-points): 47 s on 16 vCPUs (Intel Xeon).", "r²SCAN single point with band energies (7 atoms, 105 k-points, bands at 47 k-points): 43 s on 4 vCPUs (Intel Xeon).", "r²SCAN+SOC single point with band energies (7 atoms, 72 k-points, with a search for the band edges over many further k-points): 8.3 min on 16 vCPUs (Intel Xeon).", "Together these used 2.5 vCPU-hours."]}}